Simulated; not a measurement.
{"formula": "CaGeSiO5", "space_group": "C2/c", "property": "point defect", "of": {"defect": "Li on Ca's site"}, "method": {"name": "DD-RSH-CAM supercell at one k-point, with the atoms held where r²SCAN left them after a search in PBEsol, and corrected for its size", "program": "VASP 6.6.1, with our DFT code for the band gap and the permittivities, and pydefect 0.10.1 for the correction", "known_error": "Four deep acceptors' levels were 0.4 to 1.2 eV deeper than measured."}, "notes": ["Charges from +1 to −1 were calculated, in a supercell of 80 atoms whose images lie 9.6 Å apart. There, at one mean-value k-point, away from Γ, VASP relaxed ten defect structures with PBEsol, and then, with r²SCAN, the best at each charge that the defect held. A relaxation stops, often at its first step in the second functional, once it is predicted to gain under 4 meV more in the first or 8 meV in the second, and that gain is counted. One that runs out of steps may have up to 50 meV left. The size correction (after Kumagai and Oba) uses a static permittivity of 9.5 to 11.9 by axis.", "VASP then ran DD-RSH-CAM on four of the defect's structures and on the perfect cell, with the atoms held. Those are the states that were stable in r²SCAN or might become so, and the hybrid hasn't tested any other charge. The valence-band top is the perfect cell's highest level, moved by r²SCAN's step from its k-point to the true top, and the gap of 7.7 eV is DD-RSH-CAM's by our DFT code. DD-RSH-CAM's share of exact exchange falls from 100% at short range to 31% at long range, which is the inverse of the crystal's electronic permittivity, and is half way between at 0.3 Å.", "This Li has no valence electron left to give once the defect's charge is −1, so at +1 the further holes are on the host's atoms. Only the nearest neighbours are listed, so longer bonds may be left out.", "The remaining notes are on the crystal's structure and ground state.", "The gap in r²SCAN is typically 20 to 30% too narrow, by our tests."], "caution": "Some of these results are doubtful; see the notes after them.", "values": {"host_band_gap_eV": 7.69, "stable_charges": [1, 0, -1], "further_charges_may_be_stable": true, "transition_levels": [{"charges": "+1/0", "above_valence_band_eV": 0.89, "below_conduction_band_eV": 6.79}, {"charges": "0/-1", "above_valence_band_eV": 2.51, "below_conduction_band_eV": 5.17}]}, "structure": {"cell": {"a": 6.483, "b": 8.606, "c": 6.767, "beta": 113.52}, "sites": [["Ca", "4e", 0, 0.3326, 0.25], ["Ge", "4a", 0, 0, 0], ["Si", "4e", 0, 0.6843, 0.25], ["O", "4e", 0, 0.0714, 0.25], ["O", "8f", 0.1014, 0.2063, 0.6121], ["O", "8f", 0.1887, 0.433, 0.9148]], "relaxed_in": "r²SCAN", "starting_structure": "a calculated one from the Open Quantum Materials Database"}, "ground_state": {"method": "r²SCAN", "program": "our DFT code", "energy_above_hull_meV_per_atom": 0, "magnetic_order": "none"}, "notes_on_the_results": {"notes": ["As the Fermi level rises through the gap, the defect's charge goes from +1 to 0, then −1. (+1/0) lies 0.89 eV above the valence-band top and 6.79 eV below the conduction-band bottom. (0/−1) lies 2.51 eV above the valence-band top and 5.17 eV below the conduction-band bottom.", "Counting from the valence-band top, the study from r²SCAN's energies, in HSE06's gap of 5.7 eV, has (0/−1) at 1.55 eV. That puts (0/−1) 4.17 eV below HSE06's conduction-band bottom. That study's energy at a charge of 0 isn't plain r²SCAN's, whose self-interaction tends to spread a carrier. The trapped hole's energy is taken from its orbital, as calculated in the same structure without that carrier.", "At a charge of −1, it has 4 O at 1.96 to 2.38 Å, where Ca had 7 O at 2.25 to 2.52 Å (of which 3 O are now 2.66 to 2.90 Å away), and lies 0.4 Å off the site. At a charge of 0, with one unpaired electron and 82% of the atoms' spin on one O, it has 4 O at 2.08 to 2.26 Å, where Ca had 7 O at 2.25 to 2.52 Å (of which 3 O are now 2.68 to 2.95 Å away), and lies 0.4 Å off the site. At a charge of +1, it has 5 O at 2.03 to 2.54 Å, where Ca had 7 O at 2.25 to 2.52 Å (of which 2 O are now 2.67 to 2.98 Å away), and lies 0.4 Å off the site, and one O atom has moved 1.3 Å off its site, and two O have formed a bond of 1.49 Å.", "At a charge of +1, DD-RSH-CAM leaves a force of 1.9 eV/Å, net of any in the perfect cell, on an atom, so that state might gain up to some tenths of an eV by relaxing. With self-interaction taken out, the study in r²SCAN traps a hole 1.55 eV from the valence-band top, at a charge of 0. Methods can differ by half an eV or more on such a carrier, even on one structure.", "No starting structure put a second hole into the first one's distortion, so a state with two may lie lower than any here, which would deepen its level or add one.", "In the study in r²SCAN, the last hole at a charge of +1 is bound hardly more deeply, if at all, than one that traps itself in the perfect crystal, which gains 0.95 eV with its self-interaction avoided. So it may belong or pass to the host, and that charge may not be stable. In our tests on nine oxides of Zn, Cd or main-group metals, DD-RSH-CAM's gap was always wider than the measured one, by 0.7 eV on average. So this gap may be too wide, and levels may lie nearer one edge or both than is given."]}, "run_times": {"this_property": ["Our DFT code, r²SCAN DFPT permittivity and Born charges with their ground state (16 atoms, 63 k-points, further k-points of its own for the field's response): 14 s on 16 vCPUs (AMD EPYC).", "Our DFT code, RPA@r²SCAN dielectric matrix at one q-point with its ground state (16 atoms, 3 k-points, 722 empty bands, 150 eV screening cutoff): 11 s on 16 vCPUs (AMD EPYC).", "Our DFT code, DD-RSH-CAM single point (16 atoms, 30 k-points): 36 s on 16 vCPUs (AMD EPYC).", "Our DFT code, DD-RSH-CAM's screened stand-in single point with band energies (16 atoms, 30 k-points, bands at 1 k-point): 44 s on 16 vCPUs (AMD EPYC).", "Our DFT code, r²SCAN single point (16 atoms, 63 k-points): 8 s on 4 vCPUs (AMD EPYC).", "Our DFT code, HSE06 single point with band energies (16 atoms, 30 k-points, bands at 1 k-point): 46 s on 16 vCPUs (AMD EPYC).", "Our DFT code, r²SCAN single point with band energies (16 atoms, 135 k-points, bands at 4 k-points): 15 s on 4 vCPUs (AMD EPYC).", "Our DFT code, r²SCAN DFPT Γ-point phonons, permittivity and Born charges with their ground state (16 atoms, 63 k-points, further k-points of its own for the field's response): 18 s on 16 vCPUs (AMD EPYC).", "pydefect, finite-size charge corrections, 18 runs: 2 to 5 s each on 4 vCPUs, summing to 50 s.", "Its runs, timed or not, include those on the perfect crystal, and the semilocal search for the defect's structures."]}}